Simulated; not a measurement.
{"formula": "CoAsO4", "space_group": "I4_1md", "property": "infrared spectrum", "method": {"name": "r²SCAN+U (U = 2.3 eV on Co), from the harmonic vibrations at Γ and the Born charges", "program": "dft", "known_error": "In our tests of r²SCAN on 200 measured infrared and Raman lines of 41 crystals, half of the frequencies were within 1.6% and nine in ten within 7%, soft ones worst, but no intensity was compared with a measurement."}, "notes": ["By symmetry, the optical modes are 6B1 + 2B2, seen in Raman spectra alone; 5A1 + 9E, seen in both Raman and infrared spectra; and 2A2, seen in neither.", "Only a few kinds of bond are examined in naming a mode's motion, so it may also stretch others.", "The lines are at their harmonic, transverse frequencies. Stability away from Γ wasn't calculated. Intensities are areas, averaged over directions and for a mole of the formula as it's written. A relative one has the largest as 100, and is null where symmetry forbids the line. Brackets give the direction of the field that is absorbed. Only the main shares of the kinetic energy are given.", "The remaining notes are on the crystal's structure and ground state.", "In a compound of low-spin Fe, Co or Ni without moments, the gap in r²SCAN+U can be too wide as well as too narrow."], "caution": "The crystal's structure or ground state is in some doubt; see the notes after the results.", "structure": {"cell": {"a": 6.149, "c": 5.677}, "sites": [["Co", "4a", 0, 0, 0], ["As", "4a", 0, 0, 0.4877], ["O", "8b", 0, 0.1908, 0.7369], ["O", "8b", 0, 0.1927, 0.2533]], "relaxed_in": "r²SCAN+U (U = 2.3 eV on Co)", "starting_structure": "a calculated one from the Alexandria database"}, "values": {"infrared_active_lines": 14, "strongest_line_cm-1": 717, "its_intensity_km_per_mol": 1373, "total_intensity_km_per_mol": 4270, "highest_polar_longitudinal_frequency_cm-1": 846, "lines": [{"frequency_cm-1": 124, "symmetry": "B2", "relative_intensity": null, "raman_active": true, "kinetic_energy": "O 100%"}, {"frequency_cm-1": 214, "symmetry": "E (⊥ c)", "relative_intensity": 21, "raman_active": true, "kinetic_energy": "O 43%, As 33%, Co 25%"}, {"frequency_cm-1": 258, "symmetry": "E (⊥ c)", "relative_intensity": 30, "raman_active": true, "kinetic_energy": "As 66%, O 20%"}, {"frequency_cm-1": 260, "symmetry": "B1", "relative_intensity": null, "raman_active": true, "kinetic_energy": "As 58%, Co 33%"}, {"frequency_cm-1": 307, "symmetry": "A2", "relative_intensity": null, "raman_active": false, "kinetic_energy": "O 100%"}, {"frequency_cm-1": 321, "symmetry": "B2", "relative_intensity": null, "raman_active": true, "kinetic_energy": "O 100%"}, {"frequency_cm-1": 329, "symmetry": "E (⊥ c)", "relative_intensity": 21, "raman_active": true, "kinetic_energy": "O 67%, As 26%"}, {"frequency_cm-1": 356, "symmetry": "E (⊥ c)", "relative_intensity": 2, "raman_active": true, "kinetic_energy": "O 56%, Co 44%"}, {"frequency_cm-1": 375, "symmetry": "E (⊥ c)", "relative_intensity": 28, "raman_active": true, "kinetic_energy": "Co 59%, As 27%"}, {"frequency_cm-1": 438, "symmetry": "A2", "relative_intensity": null, "raman_active": false, "kinetic_energy": "O 100%"}, {"frequency_cm-1": 453, "symmetry": "A1 (∥ c)", "relative_intensity": 9, "raman_active": true, "kinetic_energy": "As 49%, Co 43%"}, {"frequency_cm-1": 457, "symmetry": "B1", "relative_intensity": null, "raman_active": true, "kinetic_energy": "Co 56%, As 36%"}, {"frequency_cm-1": 568, "symmetry": "A1 (∥ c)", "relative_intensity": 48, "raman_active": true, "kinetic_energy": "O 86%", "motion": "stretches As–O"}, {"frequency_cm-1": 571, "symmetry": "E (⊥ c)", "relative_intensity": 4, "raman_active": true, "kinetic_energy": "O 96%", "motion": "stretches As–O"}, {"frequency_cm-1": 619, "symmetry": "E (⊥ c)", "relative_intensity": 0, "raman_active": true, "kinetic_energy": "O 98%", "motion": "stretches Co–O"}, {"frequency_cm-1": 631, "symmetry": "B1", "relative_intensity": null, "raman_active": true, "kinetic_energy": "O 89%", "motion": "stretches Co–O"}, {"frequency_cm-1": 664, "symmetry": "A1 (∥ c)", "relative_intensity": 45, "raman_active": true, "kinetic_energy": "O 78%, Co 19%", "motion": "stretches Co–O"}, {"frequency_cm-1": 672, "symmetry": "E (⊥ c)", "relative_intensity": 3, "raman_active": true, "kinetic_energy": "O 95%", "motion": "stretches As–O and Co–O"}, {"frequency_cm-1": 675, "symmetry": "B1", "relative_intensity": null, "raman_active": true, "kinetic_energy": "O 96%", "motion": "stretches Co–O and As–O"}, {"frequency_cm-1": 717, "symmetry": "E (⊥ c)", "relative_intensity": 100, "raman_active": true, "kinetic_energy": "O 80%", "motion": "stretches Co–O"}, {"frequency_cm-1": 741, "symmetry": "A1 (∥ c)", "relative_intensity": 0, "raman_active": true, "kinetic_energy": "O 98%", "motion": "stretches Co–O and As–O"}, {"frequency_cm-1": 798, "symmetry": "B1", "relative_intensity": null, "raman_active": true, "kinetic_energy": "O 99%", "motion": "stretches As–O"}, {"frequency_cm-1": 845, "symmetry": "A1 (∥ c)", "relative_intensity": 0, "raman_active": true, "kinetic_energy": "O 97%", "motion": "stretches Co–O and As–O"}, {"frequency_cm-1": 859, "symmetry": "B1", "relative_intensity": null, "raman_active": true, "kinetic_energy": "O 99%", "motion": "stretches Co–O"}]}, "ground_state": {"method": "r²SCAN+U", "program": "dft", "energy_above_hull_meV_per_atom": 29, "magnetic_order": "none"}, "notes_on_the_results": {"notes": ["The Born charges, as means over directions and each element's atoms, are 2.34 for Co, 5.13 for As and −1.87 for O. A line's dipole needn't follow from the mean Born charges, since their principal values run from 1.35 to 3.21 for Co, from 3.91 to 6.24 for As and from −2.81 to −0.99 for O.", "The remaining notes are on the crystal's structure and ground state.", "Learned potentials relaxed some other structures of this formula and put them higher, and DFT didn't calculate them, so one may still be lower."]}, "run_times": {"this_property": ["r²SCAN+U DFPT Γ-point phonons, permittivity and Born charges with their ground state (12 atoms, 144 k-points, further k-points of its own for the field's response): 29 s on 16 vCPUs (AMD EPYC)."]}}